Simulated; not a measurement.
{"formula": "Rb2CrBr6", "space_group": "Fm-3m", "property": "Bader charges", "method": {"name": "r²SCAN+U+rVV10 (U = 1 eV on Cr), with Bader's analysis of the density", "program": "our DFT code", "known_error": "In our tests on over 100 crystals, our DFT code's and VASP's mean charges of an element differed by 0.01 e in the median, and by about 0.3 e at most, in perchlorates, where our DFT code's match a calculation with all the electrons."}, "notes": ["A Bader charge is not an oxidation state: in a salt it's usually smaller, and in an alloy it also counts how the atoms share the space.", "Our own script averages the atoms' charges, and gives any maximum of the density on a bond between two like atoms of a non-metal or metalloid to those atoms.", "Electrons between the atoms, as in an electride, count as an atom's unless the density has a maximum there.", "The remaining notes are on the crystal's structure and ground state.", "r²SCAN+U+rVV10 can choose the wrong magnetic order, or give one to a crystal that really has none."], "caution": "The crystal's structure or ground state is in some doubt; see the notes after the results.", "values": {"mean_charges_e": {"Rb": 0.86, "Cr": 1.48, "Br": -0.53}, "mean_basin_volumes_Å3": {"Rb": 27.2, "Cr": 9.9, "Br": 34.7}}, "structure": {"cell": {"a": 10.29}, "sites": [["Rb", "8c", 0.25, 0.25, 0.25], ["Cr", "4a", 0, 0, 0], ["Br", "24e", 0.2429, 0, 0]], "relaxed_in": "r²SCAN+U+rVV10 (U = 1 eV on Cr)", "starting_structure": "a calculated one from the Alexandria database"}, "ground_state": {"method": "r²SCAN+U+rVV10", "program": "our DFT code", "energy_above_hull_meV_per_atom": 57, "magnetic_order": "antiferromagnetic", "kind_of_order_is_decided_in_this_method": false}, "notes_on_the_results": {"notes": ["The remaining notes are on the crystal's structure and ground state.", "The magnetic order is undecided, since the lowest states are too close to rank with confidence.", "The crystal comes out as a metal with its U, which suits insulators: a U favours moments, and an order of charges or orbitals that would open a gap can be missed."]}, "run_times": {"this_property": ["Our DFT code, r²SCAN+U+rVV10 single point with Bader charges (18 atoms, 216 k-points, spin-polarised): 53 s on 16 vCPUs (Intel Xeon)."]}}